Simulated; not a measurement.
{"formula": "PbRuF6", "space_group": "P-1", "property": "electric field gradients and quadrupole couplings", "method": {"name": "r²SCAN", "program": "dft", "known_error": "In our tests on 74 crystals, none a known magnet or with a U, 83 quadrupole couplings lay typically 10% from the measured ones, but small ones can be far off, and in four salts with nearly degenerate d orbitals Fe's Mössbauer splittings were mostly 1.6 to 3 times too large."}, "notes": ["The gradients are for atoms at rest. Vzz is the tensor's principal value of largest size. A coupling is the size of eQVzz/h, for the isotope's tabulated quadrupole moment Q (Stone, IAEA, INDC(NDS)-0833, 2021). A site's number counts its element's sites in the structure's order.", "Spin–orbit coupling is left out, which can move the gradients at and beside Pb. In our tests it moved some heavy elements' by next to nothing, and Bi's in Bi₂Se₃ by over half.", "We haven't compared a gradient at Pb with measurement, so the known error doesn't cover it.", "The gradients are those of the magnetic state, whose order, uneven filling of the orbitals or slight distortion can give a site a gradient or an asymmetry that the structure's symmetry forbids. Where it makes a site's atoms differ, the largest is given. An NQR line leaves out the hyperfine field of that order, which would split it.", "The remaining notes are on the crystal's structure and ground state.", "The magnetic orders were compared without spin–orbit coupling, which is strong on Ru, and can change which is lowest.", "r²SCAN can choose the wrong magnetic order, or give one to a crystal that really has none."], "caution": "The crystal's structure or ground state is in some doubt; see the notes after the results.", "values": {"sites": {"Pb": {"Vzz_1e21_V_per_m2": -11.0, "asymmetry": 0.42}, "Ru": {"Vzz_1e21_V_per_m2": 22.3, "asymmetry": 0.26, "Vzz_axis": "at 30° to its shortest bond (to F)", "isotope": "101Ru", "quadrupole_coupling_size_MHz": 248, "highest_NQR_line_MHz": 73.4}, "F1": {"Vzz_1e21_V_per_m2": 13.9, "asymmetry": 0.16}, "F2": {"Vzz_1e21_V_per_m2": 12.9, "asymmetry": 0.32}, "F3": {"Vzz_1e21_V_per_m2": 13.5, "asymmetry": 0.04}}}, "structure": {"cell": {"a": 4.724, "b": 5.551, "c": 5.619, "alpha": 96.33, "beta": 107.49, "gamma": 113.81}, "sites": [["Pb", "1a", 0, 0, 0], ["Ru", "1g", 0, 0.5, 0.5], ["F", "2i", 0.115, 0.2646, 0.6845], ["F", "2i", 0.2296, 0.4725, 0.2756], ["F", "2i", 0.3765, 0.8268, 0.7585]], "relaxed_in": "r²SCAN", "starting_structure": "a calculated one, made by putting other elements into a structure from the Materials Project or the Crystallography Open Database and relaxing it with the learned potential PET-OMat"}, "ground_state": {"method": "r²SCAN", "program": "dft", "energy_above_hull_meV_per_atom": 14, "magnetic_order": "ferromagnetic", "kind_of_order_is_decided_in_this_method": false}, "notes_on_the_results": {"notes": ["By Löwdin's projections, Ru's d orbitals hold 5.85 electrons, and dxy + dx²−y² − (dxz + dyz)/2 − dz² is +0.70, with z along the axis of Vzz. These counts move charge from anions to cations, so they compare only between sites with like neighbours, and to about 0.03 electron. A positive imbalance makes Vzz more positive, but uneven p orbitals, which aren't counted, often outweigh it.", "The remaining notes are on the crystal's structure and ground state.", "The crystal's relaxation began in space group R-3 with 8 atoms in the primitive cell, and didn't keep that symmetry.", "The crystal lies 14 meV per atom above another structure of this formula, one from Alexandria in space group C2.", "The magnetic order is undecided, since the lowest states are too close to rank with confidence.", "Without a U, the gap in r²SCAN of a compound with moments on an open d shell can be several times too narrow."]}, "run_times": {"this_property": ["r²SCAN single point with electric field gradients (8 atoms, 336 k-points, spin-polarised): 41 s on 16 vCPUs (Intel Xeon).", "r²SCAN single point (8 atoms, 336 k-points, spin-polarised): 53 s on 16 vCPUs (Intel Xeon).", "Together these used 25 vCPU-minutes."]}}